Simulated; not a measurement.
{"formula": "SrBiCuTe3", "space_group": "P2_1/m", "property": "refractive index and optical absorption", "method": {"name": "r²SCAN+rVV10 by independent particles, moved to HSE06's gap, without excitons, local fields, phonons or spin–orbit coupling", "program": "dft", "known_error": "In our test on PbTe, whose gap spin–orbit coupling nearly closes, this method falsely made it a solar cell of 28% efficiency."}, "notes": ["If p, d or f levels of Bi and Te form a band edge, spin–orbit coupling mixes them, which can brighten a weak or forbidden transition, though not one that parity forbids.", "The onsets share the error of HSE06's gap. In our tests on 56 compounds of Tl, Pb or Bi, HSE06 without spin–orbit coupling missed the measured gap by 0.5 eV on average, and was usually too wide.", "Coordinates of k are in the reciprocal axes of the conventional cell.", "The remaining notes are on the crystal's structure and ground state.", "The ground state's two gaps alone don't show whether spin–orbit coupling has inverted the bands.", "r²SCAN+rVV10 puts Cu's and Ag's filled d levels too high, so such a compound's gap is typically 0.6 to 1.1 eV too narrow, and can close.", "With spin–orbit coupling a gap in r²SCAN+rVV10 is usually too narrow, unless the bands are inverted, so it needn't be nearer the real one than the gap without."], "caution": "Some of these results are doubtful; see the notes after them.", "structure": {"cell": {"a": 9.315, "b": 4.356, "c": 9.525, "beta": 102.33}, "sites": [["Sr", "2e", 0.1707, 0.25, 0.2459], ["Bi", "2e", 0.6636, 0.25, 0.1532], ["Cu", "2e", 0.0657, 0.25, 0.5653], ["Te", "2e", 0.1057, 0.25, 0.8684], ["Te", "2e", 0.5696, 0.25, 0.8191], ["Te", "2e", 0.7808, 0.25, 0.4834]], "relaxed_in": "r²SCAN+rVV10", "starting_structure": "a calculated one from the Alexandria database"}, "values": {"refractive_index_at_long_wavelengths": 3.34, "electronic_permittivity": 11.2, "refractive_index_at_589_nm": 4.18, "refractive_index_at_589_nm_by_polarisation": {"at 20° from a": 3.94, "along b": 4.19, "at 32° from c": 4.39}, "birefringence_at_long_wavelengths": 0.125, "birefringence_at_589_nm": 0.443, "abbe_number": null, "onset_of_direct_absorption_at_1_per_μm_eV": 1.83, "onset_above_band_gap_eV": 0.58, "onset_of_direct_absorption_at_10_per_μm_eV": 2.32, "direct_absorption_at_589_nm_per_μm": 4.5, "efficiency_of_an_ideal_solar_cell_0.5_μm_thick_by_direct_absorption_percent": 18.5}, "ground_state": {"method": "r²SCAN+rVV10", "program": "dft", "energy_above_hull_meV_per_atom": 53, "magnetic_order": "none"}, "notes_on_the_results": {"notes": ["Spin–orbit coupling takes much of HSE06's gap, so this spectrum, which lacks it, may be far from the real one.", "Every transition is moved up by 0.48 eV, which makes the least direct gap 1.30 eV, as in HSE06. The band gap in HSE06 is 1.26 eV, and without phonons nothing is absorbed between the two.", "The transition across r²SCAN+rVV10's least direct gap, at the zone-boundary point k = (0.5, 0, 0), is forbidden or nearly so: its Kane energy 2|p|²/m is under 0.01 eV. The first transition at that point whose mean Kane energy is 1 eV or more lies 1.12 eV higher.", "Direct absorption that is under 1 per μm, but can still matter in a thick piece, begins at the least direct gap of 1.30 eV.", "The polarisations' onsets lie close together: their spread, from where one reaches 1 per μm to where all do, is 0.08 eV.", "Up to 8 eV, the mean ε₂, smoothed by 0.1 eV, has a peak of 21 at 3.7 eV.", "Light of 589 nm lies above the direct gap, so the index there is the real part of a complex one, which we haven't tested and which can change fast with the wavelength. The mean index rises by 0.6873 from 656 to 486 nm, for an Abbe number of 4.6, which doesn't count, since the crystal absorbs at or near those wavelengths.", "Sunlight (AM1.5G) offers 37.3 mA/cm² above the band gap of 1.26 eV, of which a film 500 nm thick on a mirror, with no reflection at its front, absorbs 21.2. With only the radiative loss of a perfect absorber with that gap, a film's efficiency would be 18.5%.", "Spin–orbit coupling, which is left out, narrows the least direct gap by 0.78 eV, and may move the onsets by as much. The absorption at 589 nm could then be much stronger. A solar cell's efficiency could be far from this one.", "Spin–orbit coupling may invert these bands, which would make this spectrum's edge false."]}, "run_times": {"this_property": ["HSE06 single point with band energies (12 atoms, 48 k-points, bands at 4 k-points): 29 s on 32 vCPUs (AMD EPYC).", "HSE06 single point (12 atoms, 48 k-points): 24 s on 32 vCPUs (AMD EPYC).", "r²SCAN+rVV10 single point with independent-particle optics (12 atoms, 80 k-points, 168 bands, k·p interpolation between the k-points): 2.0 min on 4 vCPUs (AMD EPYC).", "r²SCAN+rVV10 single point with independent-particle optics (12 atoms, 80 k-points, 1 k-point for the optics, 30 empty bands): 22 s on 16 vCPUs (AMD EPYC).", "Together these used 42 vCPU-minutes."]}}